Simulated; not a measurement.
{"formula": "Mg2CdS3", "space_group": "Fdd2", "property": "point defect", "of": {"defect": "N on S's site", "site": ["S", "16b", 0.0003, 0.2464, 0.3703]}, "method": {"name": "r²SCAN supercell at one k-point, searched from several starting structures in PBEsol, corrected for its size, and set against HSE06's band edges", "program": "VASP 6.6.1, with our DFT code for the band edges and the permittivity, and pydefect 0.10.1 for the correction", "known_error": "Twenty-four acceptors' levels were 0.26 eV from measured ones on average, and mostly too deep; formation energies were 0.5 eV off for Schottky and Frenkel pairs, nearly all in halides, and a like calculation of neutral oxygen vacancies was 0.8 eV off."}, "notes": ["N₂ is taken as no richer than at 1000 K and 1 bar, and all else is at 0 K.", "The remaining notes are on the crystal's structure and ground state.", "The gap in r²SCAN is typically 20 to 30% too narrow, by our tests."], "caution": "Some of these results are doubtful; see the notes after them.", "values": {"host_band_gap_eV": 3.57, "stable_charges": [3, 2, 1, 0, -1], "transition_levels": [{"charges": "+3/+2", "above_valence_band_eV": 0.07, "below_conduction_band_eV": 3.5}, {"charges": "+2/+1", "above_valence_band_eV": 0.56, "below_conduction_band_eV": 3.01}, {"charges": "+1/0", "above_valence_band_eV": 0.72, "below_conduction_band_eV": 2.86}, {"charges": "0/-1", "above_valence_band_eV": 1.06, "below_conduction_band_eV": 2.51}], "formation_energy_with_fermi_level_at_valence_band_top_eV": {"+3": 1.99, "+2": 2.06, "+1": 2.63, "0": 3.34, "-1": 4.41}, "formation_energy_with_fermi_level_in_mid_gap_eV": 2.62, "growth_for_these_energies": {"favours_the_defect": "most", "chemical_potentials_from_elements_at_0_K_eV": {"N": -1.03, "S": -1.62}, "in_equilibrium_with": ["the phases into which the crystal would decompose, in its place", "elemental Cd", "N₂ gas at 1000 K and 1 bar", "solid CdS from the Materials Project"]}, "unpaired_electrons": {"+3": 2, "+2": 1, "+1": 0, "0": 1, "-1": 0}, "capture_of_a_carrier": {"charge_before": 0, "captures": "electron", "zero_phonon_line_eV": 2.51, "relaxation_energy_eV": 0.71, "mean_phonon_energy_meV": 39, "huang_rhys_factor": 18.4, "classical_barrier_to_nonradiative_capture_eV": 1.14, "emission_peak_if_radiative_eV": 1.8, "emission_width_at_300_K_eV": 0.49}}, "structure": {"cell": {"a": 8.102, "b": 24.308, "c": 11.464}, "sites": [["Mg", "8a", 0, 0, 0], ["Mg", "8a", 0, 0, 0.4994], ["Mg", "16b", 0.0008, 0.166, 0.4989], ["Cd", "16b", 0.0007, 0.3319, 0.4992], ["S", "16b", 0.0003, 0.2464, 0.3703], ["S", "16b", 0.0077, 0.0814, 0.8751], ["S", "16b", 0.0073, 0.4171, 0.8775]], "relaxed_in": "r²SCAN", "starting_structure": "a calculated one from the Alexandria database"}, "ground_state": {"method": "r²SCAN", "program": "our DFT code", "energy_above_hull_meV_per_atom": 21, "magnetic_order": "none"}, "notes_on_the_results": {"notes": ["Charges from +3 to −1 were calculated, in a supercell of 72 atoms whose images lie 11.5 Å apart. There, at one mean-value k-point, away from Γ, VASP relaxed 22 defect structures with PBEsol, and then, with r²SCAN, the best at each charge that the defect held. A relaxation stops, often at its first step in the second functional, once it is predicted to gain under 4 meV more in the first or 8 meV in the second, and that gain is counted. One that runs out of steps may have up to 50 meV left. The size correction (after Kumagai and Oba) uses a static permittivity of 7.0 to 7.1 by axis. Of three sites it is on the one that is lowest at a charge of −1, by 0.00 and 0.11 eV in PBEsol. Its other charges were started only there, and on another site its levels may differ.", "Aligned by the mean electrostatic potential, HSE06's valence-band top lies 0.42 eV below r²SCAN's, and its conduction-band bottom 0.08 eV above r²SCAN's, whose gap is 3.08 eV with the supercell's settings. Unless it is said below, a deep level stays put while those edges move, so its depth changes by that edge's shift.", "At a charge of −1, it has 3 Mg at 2.02 Å and 1 Cd at 2.18 Å, where S had 3 Mg at 2.45 Å and 1 Cd at 2.55 Å. At a charge of 0, with one unpaired electron and 75% of the atoms' spin on one N, it has 3 Mg at 2.11 to 2.17 Å and 1 Cd at 2.34 Å, where S had 3 Mg at 2.45 Å and 1 Cd at 2.55 Å. At a charge of +1, it has 1 S at 1.80 Å and 3 Mg at 2.10 Å, where S had 3 Mg at 2.45 Å and 1 Cd at 2.55 Å (of which 1 Cd is now 4.24 Å away), and lies 1.1 Å off the site, and one S atom has moved 1.3 Å towards the defect's site. At a charge of +2, with one unpaired electron and 86% of the atoms' spin on one N and one S, it has 1 S at 1.67 Å and 3 Mg at 2.19 to 2.24 Å, where S had 3 Mg at 2.45 Å and 1 Cd at 2.55 Å (of which 1 Cd is now 4.33 Å away), and lies 1.1 Å off the site, and one S atom has moved 1.5 Å towards the defect's site. At a charge of +3, with two unpaired electrons and 87% of the atoms' spin on one S and one N, it has 1 S at 1.58 Å and 3 Mg at 2.23 to 2.37 Å, where S had 3 Mg at 2.45 Å and 1 Cd at 2.55 Å (of which 1 Cd is now 4.09 Å away), and lies 0.9 Å off the site, and one S atom has moved 1.8 Å towards the defect's site.", "These energies put the crystal 21 meV per atom above its competing phases of other formulas, which is within the functional's error, so it is taken as level with them, which narrows the chemical potentials' range or fixes them.", "At a charge of 0 the defect can capture an electron from the conduction-band bottom, which frees 2.51 eV. The atoms then move, by 3.0 amu^½ Å in mass-weighted distance, and give 0.71 eV to phonons, so the emission peaks at 1.80 eV. Of that relaxation, 0.16 eV is the correction for the cell's size, mostly for the ions' polarisation beyond it. The motion and its forces are only those within the cell. By the forces that set off that motion, the phonons' mean energy is 39 meV, and so the Huang–Rhys factor is 18. That makes the band 0.39 eV wide at half its height in the cold, and 0.49 eV at 300 K. The two states' parabolas cross 1.1 eV up, which is the classical barrier to capture without light. Any error in HSE06's gap passes into these energies. Stiff modes rule the phonons' mean energy, so the Huang–Rhys factor is a lower bound. In our tests in GaN, this method's emission peaks were 0.15 to 0.9 eV too low.", "That near the valence-band top, and at so high a charge, (+3/+2) may not lie in the gap at all, given the error of the correction for the cell's size.", "The size correction reaches 1.6 eV, so the energy at a charge of +3 is less sure. The level (+3/+2) lies inside r²SCAN's own valence band, and would leave the gap if it moved with that edge to HSE06's. The charge +1 is stable by only 0.08 eV, which is within this method's error, so it may not be stable at all. Each charge's spin was chosen at a k-point that splits degenerate levels, and in PBEsol unless another came close there, so a higher one may be the true one. Only the nearest neighbours are listed, so longer bonds may be left out. HSE06 often makes so wide a gap too narrow, by a few tenths of an eV or, in the widest, by over 2 eV, so levels may lie further from one edge or both than is given, and one just inside the true gap may be missed. The edges' error also passes into the formation energies of charged states, and of those with a shallow or localised carrier."]}, "run_times": {"this_property": ["Our DFT code, r²SCAN single point (24 atoms, 25 k-points): 18 s on 4 vCPUs (Intel Xeon 6975P-C).", "Our DFT code, HSE06 single point (24 atoms, 15 k-points): 1.9 min on 16 vCPUs (Intel Xeon).", "Our DFT code, r²SCAN single point with band energies (24 atoms, 32 k-points, bands at 4 k-points): 29 s on 4 vCPUs (Intel Xeon 6975P-C).", "Our DFT code, r²SCAN DFPT Γ-point phonons, permittivity and Born charges with their ground state (24 atoms, 25 k-points, further k-points of its own for the field's response): 98 s on 16 vCPUs (AMD EPYC).", "pydefect, finite-size charge corrections, 25 runs: 2 to 3 s each on 4 vCPUs (AMD EPYC), summing to 56 s.", "Its runs, timed or not, include those on the perfect crystal, and any on an element, but not those behind its hull of competing phases."]}}